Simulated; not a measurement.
{"formula": "Cs4RbCl5", "space_group": "Immm", "property": "electric field gradients and quadrupole couplings", "method": {"name": "r²SCAN+rVV10", "program": "dft", "known_error": "In our tests on 74 crystals, 83 quadrupole couplings of various elements lay typically 10% from the measured ones, and within 25% four times in five, though small ones can be far off."}, "notes": ["The gradients are for atoms at rest. Vzz is the tensor's principal value of largest size. A coupling is the size of eQVzz/h, for the isotope's tabulated quadrupole moment Q (Stone, IAEA, INDC(NDS)-0833, 2021). A site's number counts its element's sites in the structure's order.", "The remaining notes are on the crystal's structure and ground state.", "The gap of a halide in r²SCAN+rVV10 is typically 25 to 35% too narrow, by our tests."], "caution": "Some of these results are doubtful; see the notes after them.", "structure": {"cell": {"a": 4.826, "b": 6.858, "c": 24.282}, "sites": [["Cs", "4i", 0, 0, 0.1962], ["Cs", "4i", 0, 0, 0.4002], ["Rb", "2a", 0, 0, 0], ["Cl", "2d", 0.5, 0, 0.5], ["Cl", "4j", 0.5, 0, 0.0928], ["Cl", "4j", 0.5, 0, 0.2977]], "relaxed_in": "r²SCAN+rVV10", "starting_structure": "a calculated one from the Alexandria database"}, "values": {"sites": {"Cs1": {"Vzz_1e21_V_per_m2": 1.16, "asymmetry": 0.36, "isotope": "133Cs", "quadrupole_coupling_size_MHz": 0.097, "highest_NQR_line_MHz": 0.02}, "Cs2": {"Vzz_1e21_V_per_m2": 0.69, "asymmetry": 0.85, "isotope": "133Cs", "quadrupole_coupling_size_MHz": 0.057, "highest_NQR_line_MHz": 0.011}, "Rb": {"Vzz_1e21_V_per_m2": -1.74, "asymmetry": 0.73, "isotope": "87Rb", "quadrupole_coupling_size_MHz": 5.61, "highest_NQR_line_MHz": 3.04}, "Cl1": {"Vzz_1e21_V_per_m2": 1.14, "asymmetry": 0.34, "Vzz_axis": "along b (towards a neighbouring Rb)", "isotope": "35Cl", "quadrupole_coupling_size_MHz": 2.26, "highest_NQR_line_MHz": 1.15}, "Cl2": {"Vzz_1e21_V_per_m2": -0.46, "asymmetry": 0.83, "Vzz_axis": "along b (towards a neighbouring Cs)", "isotope": "35Cl", "quadrupole_coupling_size_MHz": 0.918, "highest_NQR_line_MHz": 0.509}, "Cl3": {"Vzz_1e21_V_per_m2": 0.111, "asymmetry": 0.59, "Vzz_axis": "along c", "isotope": "35Cl", "quadrupole_coupling_size_MHz": 0.22, "highest_NQR_line_MHz": 0.116}}}, "ground_state": {"method": "r²SCAN+rVV10", "program": "dft", "energy_above_hull_meV_per_atom": 36, "magnetic_order": "none"}, "notes_on_the_results": {"notes": ["By Löwdin's projections, Cl1's p orbital along the axis of Vzz holds 1.89 electrons, and the two across it 1.84 each on average; Cl2's p orbital along the axis of Vzz holds 1.85 electrons, and the two across it 1.87 each on average; Cl3's p orbital along the axis of Vzz holds 1.83 electrons, and the two across it 1.83 each on average. These counts move charge from anions to cations, so they compare only between sites with like neighbours, and to about 0.03 electron. In our tests an imbalance of under 0.2 electron followed the gradient poorly.", "Where the asymmetry is near 1, Vzz's sign and axis say little."]}, "run_times": {"this_property": ["r²SCAN+rVV10 single point with electric field gradients (10 atoms, 96 k-points): 36 s on 4 vCPUs (Intel Xeon).", "r²SCAN+rVV10 single point (10 atoms, 96 k-points): 49 s on 4 vCPUs (Intel Xeon).", "Together these used 5.7 vCPU-minutes."]}}